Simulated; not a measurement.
{"formula": "ZnIn2S4", "space_group": "P-3m1", "property": "band gap under pressure", "method": {"name": "r²SCAN+rVV10, from cells of slightly less and more volume with the shape and atoms relaxed, at 0 K", "program": "dft", "known_error": "In our tests of r²SCAN on nine mostly stiff crystals without moments, the gap's dE/d ln V was on average 1.0 eV from the measured one and its dE/dP 7 meV per GPa, though a soft crystal's error per GPa can be many times that."}, "notes": ["Its molecules, chains or layers are only weakly bound to one another, so the modulus, and any slope per GPa, is rough."], "caution": "Some of these results are doubtful; see the notes after them.", "values": {"gap_slope_with_pressure_meV_per_GPa": null, "gap_slope_with_log_volume_eV": null, "least_direct_gap_slope_with_log_volume_eV": -0.49, "hydrostatic_bulk_modulus_GPa": 33.7}, "structure": {"cell": {"a": 3.883, "c": 24.776}, "sites": [["Zn", "2d", "1/3", "2/3", 0.0421], ["In", "2c", 0, 0, 0.2316], ["In", "2d", "1/3", "2/3", 0.6068], ["S", "2d", "1/3", "2/3", 0.1835], ["S", "2d", "1/3", "2/3", 0.4388], ["S", "2d", "1/3", "2/3", 0.703], ["S", "2d", "1/3", "2/3", 0.9384]], "relaxed_in": "r²SCAN+rVV10", "starting_structure": "a calculated one from the Materials Project"}, "ground_state": {"method": "r²SCAN+rVV10", "program": "dft", "energy_above_hull_meV_per_atom": 83, "band_gap_eV": 0.52, "magnetic_order": "none"}, "notes_on_the_results": {"notes": ["With 2% less and more volume (steps of 0.02 in ln V), and the shape and atoms relaxed, the pressure changes by +0.77 and −0.58 GPa, which is a bulk modulus of 33.7 GPa. Each 1% of volume changes a by 0.14% and c by 0.71%.", "The r²SCAN+rVV10 gap changes by −18 meV when squeezed and by 0 meV when stretched. Those make no single slope, as the top of the valence bands moves to another k-point when stretched. The squeezed side alone gives a dE/d ln V of 0.89 eV and the stretched side 0.00, and neither counts as a result.", "The least direct gap changes by +10 meV when squeezed and by −10 meV when stretched, so its dE/d ln V is −0.49 eV and its dE/dP is 14.6 meV per GPa.", "A slope of under 1 eV in the volume is within the method's error, so even its sign is unsure.", "The remaining notes are on the crystal's structure and ground state.", "The crystal's relaxation moved far from the starting structure.", "The crystal lies 83 meV per atom above another structure of this formula, one from the Materials Project in space group Fd-3m.", "At its size, the gap in r²SCAN+rVV10 is typically 20 to 40% too narrow, by our tests, and can be under half the real one."]}, "run_times": {"this_property": ["r²SCAN+rVV10 relaxation in a fixed cell, 7 runs (14 atoms, 144 k-points): from 8 s (1 step) to 18 s (7 steps) on 16 vCPUs (AMD EPYC), summing to 89 s.", "r²SCAN+rVV10 single point with band energies, 3 runs (14 atoms, 144 k-points): from 6 s (bands at 27 k-points) to 9 s (bands at 28 k-points) on 16 vCPUs (AMD EPYC), summing to 23 s.", "Together these used 30 vCPU-minutes."]}}